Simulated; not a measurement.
{"formula": "MgAu2In", "space_group": "Pmmn", "property": "plasma frequency and Fermi velocity", "method": {"name": "r²SCAN", "program": "The DFT code and BoltzTraP2 26.3.1", "known_error": "In our tests on 28 metals, its plasma frequencies missed the measured ones by 13% in the median and were mostly too high, most of all in the magnets Fe and FeSn, at 1.7 and 2.6 times the measured."}, "notes": ["BoltzTraP2 interpolated the bands from 1580 irreducible k-points. The sums over the Fermi surface are at 300 K, without spin–orbit coupling. The plasma frequency is Drude's, unscreened. All electrons are taken to have one mean free path λ, which isn't calculated. Correlations that make electrons heavier are left out."], "caution": "The crystal's structure or ground state is in some doubt; see the notes after the results.", "structure": {"origin_choice": 2, "cell": {"a": 4.753, "b": 6.281, "c": 4.985}, "sites": [["Mg", "2a", 0.25, 0.25, 0.2157], ["Au", "4e", 0.25, -0.0004, 0.6982], ["In", "2b", 0.25, 0.75, 0.1997]], "relaxed_in": "r²SCAN", "starting_structure": "a calculated one from the Alexandria database"}, "values": {"plasma_frequency_eV": 7.17, "rms_fermi_velocity_1e5_m_per_s": 11.7, "resistivity_times_mean_free_path_1e-16_ohm_m2": 11.6, "lowest_plasma_frequency_eV": 6.92, "highest_plasma_frequency_eV": 7.53, "resistivity_times_mean_free_path_along_best_axis_1e-16_ohm_m2": 11.1, "resistivity_times_mean_free_path_along_worst_axis_1e-16_ohm_m2": 12.0}, "ground_state": {"method": "r²SCAN", "program": "dft", "energy_above_hull_meV_per_atom": 39, "magnetic_order": "none"}, "notes_on_the_results": {"notes": ["The plasma frequency is 7.53 eV along a, 7.06 along c and 6.92 along b, with a root mean square of 7.17. On their own k-mesh, these sums have 0.27 states per eV and atom at the Fermi level.", "The resistivity times λ is 11.1 × 10⁻¹⁶ Ω m² along a, 11.7 along c and 12.0 along b, with a harmonic mean of 11.6.", "The remaining notes are on the crystal's structure and ground state.", "Another structure of this formula, one built by analogy with a form of MgAu₂Ga, in space group P6_3/mmc, lies 9 meV per atom below the crystal."]}, "run_times": {"this_property": ["r²SCAN single point with band energies (8 atoms, 300 k-points, bands at 96 k-points): 28 s on 4 vCPUs (Intel Xeon).", "r²SCAN single point with band energies, 7 runs (8 atoms, 300 k-points): from 5 s (bands at 240 k-points) to 25 s (bands at 790 k-points) on 16 vCPUs, summing to 1.7 min.", "BoltzTraP2, band interpolation and Boltzmann transport, 4 runs (8 atoms, 6 bands): from 12 s (96 irreducible k-points) to 24 s (1,580 irreducible k-points) on 4 vCPUs (Intel Xeon), summing to 66 s.", "Together these used 34 vCPU-minutes."]}}